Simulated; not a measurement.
{"formula": "Na5AlO4", "space_group": "Pmmn", "property": "refractive index and optical absorption", "method": {"name": "r²SCAN by independent particles, moved to HSE06's gap, without excitons, local fields, phonons or spin–orbit coupling", "program": "dft", "known_error": "In our tests on 54 crystals with direct gaps over 1.2 eV, it missed the refractive index measured below the gap by 3% on average, while Abbe numbers were about a quarter too high, and absorption near the edge was often only half the measured."}, "notes": ["The remaining notes are on the crystal's structure and ground state.", "The gap in r²SCAN is typically 20 to 30% too narrow, by our tests."], "caution": "The crystal's structure or ground state is in some doubt; see the notes after the results.", "structure": {"origin_choice": 2, "cell": {"a": 7.01, "b": 7.218, "c": 5.36}, "sites": [["Na", "2a", 0.25, 0.25, 0.178], ["Na", "8g", 0.0127, 0.5582, 0.2595], ["Al", "2b", 0.25, 0.75, 0.7827], ["O", "4e", 0.25, 0.5409, 0.9663], ["O", "4f", 0.5349, 0.25, 0.3983]], "relaxed_in": "r²SCAN", "starting_structure": "a calculated one from the Open Quantum Materials Database"}, "values": {"refractive_index_at_long_wavelengths": 1.56, "electronic_permittivity": 2.44, "refractive_index_at_589_nm": 1.59, "refractive_index_at_589_nm_by_polarisation": {"along a": 1.58, "along b": 1.6, "along c": 1.58}, "birefringence_at_long_wavelengths": 0.022, "birefringence_at_589_nm": 0.024, "abbe_number": 29, "onset_of_direct_absorption_at_1_per_μm_eV": 4.54, "onset_above_band_gap_eV": 0.47, "onset_of_direct_absorption_at_10_per_μm_eV": 4.91, "direct_absorption_at_589_nm_per_μm": 0, "efficiency_of_an_ideal_solar_cell_0.5_μm_thick_by_direct_absorption_percent": 0.0}, "ground_state": {"method": "r²SCAN", "program": "dft", "energy_above_hull_meV_per_atom": 7, "magnetic_order": "none"}, "notes_on_the_results": {"notes": ["Every transition is moved up by 1.01 eV, which makes the least direct gap 4.07 eV, as in HSE06. That is also its band gap.", "The transition across r²SCAN's least direct gap, at Γ, is forbidden or nearly so: its Kane energy 2|p|²/m is under 0.01 eV. The first transition at that point whose mean Kane energy is 1 eV or more lies 0.50 eV higher.", "Direct absorption that is under 1 per μm, but can still matter in a thick piece, begins at the least direct gap of 4.07 eV.", "Some polarisation reaches 1 per μm at 4.42 eV, and at 4.62 eV all of them do, a spread of 0.20 eV. By axis, it is first reached at 4.42 eV along a, 4.62 eV along b and 4.56 eV along c.", "Up to 11 eV, the mean ε₂, smoothed by 0.1 eV, has peaks of 1.4 at 6.6 eV, 2.1 at 8.1 eV, 1.6 at 9.5 eV and 1.6 at 10.4 eV.", "The onsets share the error of HSE06's gap. In our tests on crystals other than halides to which it gave 4 to 6 eV, HSE06 missed 14 measured band gaps by 0.4 eV on average, nearly always too narrow, and 28 edges of absorption by as much, either way.", "The remaining notes are on the crystal's structure and ground state.", "The crystal lies 7 meV per atom above another structure of this formula, a measured one (COD 7117899) in space group Pbca."]}, "run_times": {"this_property": ["HSE06 single point with band energies (20 atoms, 36 k-points, bands at 6 k-points): 23 s on 16 vCPUs (Intel Xeon).", "r²SCAN single point with independent-particle optics (20 atoms, 72 k-points, 36-point k-mesh for the optics, 131 bands, k·p interpolation between the k-points): 93 s on 4 vCPUs (Intel Xeon).", "r²SCAN single point with independent-particle optics (20 atoms, 72 k-points, 1 k-point for the optics, 32 empty bands): 19 s on 4 vCPUs (Intel Xeon).", "Together these used 14 vCPU-minutes."]}}